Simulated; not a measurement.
{"formula": "Rb2GdYO4", "space_group": "P-3m1", "property": "orbital make-up of the electronic states", "method": {"name": "r²SCAN, with Löwdin's projections of the states", "program": "our DFT code", "known_error": "In our tests on 61 crystals, our DFT code and VASP agreed within 0.05 eV on a centre and 1 point on a share nine times in ten, but another choice of orbitals often changes a share by 10 to 60% of itself, and typically moves a centre by 0.1 eV, or by 0.3 for an early metal's d and 0.7 for a metal's p."}, "notes": ["Our DFT code projects the states on free atoms' orbitals, made orthogonal by Löwdin's method, and our own script averages over energy, so counts and shares are approximate.", "A shell's centre is the mean energy of the middle 80% of its filled states, over all its element's atoms, and its marks are the means around their 10% and 90% points. Its count includes its share of the bonds, so a formally empty shell has one too.", "What a shell has below the lowest energy that is counted, as in the 2s bands of N, O and F, is left out, so its count can be short.", "r²SCAN puts Gd's filled 4f states about 3 eV too high, and its empty ones too low.", "Energies are from the valence-band top, and states are counted down to −12 eV, or −17 for Rb 4p. A shell may have gaps between its marks, so its centre is a mean and needn't be a level. Weight in a distant band can pull a mark far out, and the centre too.", "The shares of the highest filled and the lowest empty state are means over any states that are degenerate with them. Those within 0.3 eV can differ, since a flatter band nearby can outweigh that state.", "The d shells of Gd and Y are wide enough to take in part of the neighbours' states, so their weight in the filled states can be too high.", "These states are calculated without spin–orbit coupling, which would split Gd 4f and Rb 4p.", "The remaining notes are on the crystal's structure and ground state.", "The gap in r²SCAN is typically 20 to 30% too narrow, by our tests.", "r²SCAN can choose the wrong magnetic order, or give one to a crystal that really has none."], "caution": "Some of these results are doubtful; see the notes after them.", "values": {"filled_shells": {"Rb 4p": {"electrons_per_atom": 5.9, "centre_eV": -10.15, "lower_mark_eV": -10.9, "upper_mark_eV": -9.8}, "Gd 5d": {"electrons_per_atom": 1.3, "centre_eV": -1.75, "lower_mark_eV": -2.6, "upper_mark_eV": -0.8}, "Gd 4f": {"electrons_per_atom": 7.1, "centre_eV": -1.96, "lower_mark_eV": -2.2, "upper_mark_eV": -1.1}, "Y 4d": {"electrons_per_atom": 1.2, "centre_eV": -1.72, "lower_mark_eV": -2.5, "upper_mark_eV": -0.9}, "O 2p": {"electrons_per_atom": 5.1, "centre_eV": -1.23, "lower_mark_eV": -2.2, "upper_mark_eV": -0.4}}, "shares_within_0.3_eV_of_the_valence_band_top_percent": {"O 2p": 82, "Gd 4f": 14, "Gd 5d": 1, "the rest": 4}, "shares_within_0.3_eV_of_the_conduction_band_bottom_percent": {"Gd 5d": 32, "Y 4d": 20, "O 2p": 5, "Gd 4f": 2, "the rest": 42}, "shares_of_the_highest_filled_state_percent": {"O 2p": 81, "Gd 4f": 17, "the rest": 3}, "shares_of_the_lowest_empty_state_percent": {"Gd 5d": 31, "Y 4d": 23, "O 2p": 4, "the rest": 43}}, "structure": {"cell": {"a": 3.509, "c": 13.025}, "sites": [["Rb", "2d", "1/3", "2/3", 0.2513], ["Gd", "1a", 0, 0, 0], ["Y", "1b", 0, 0, 0.5], ["O", "2d", "1/3", "2/3", 0.5871], ["O", "2d", "1/3", "2/3", 0.9098]], "relaxed_in": "r²SCAN", "starting_structure": "a calculated one from the Open Quantum Materials Database"}, "ground_state": {"method": "r²SCAN", "program": "our DFT code", "energy_above_hull_meV_per_atom": 1, "magnetic_order": "antiferromagnetic"}, "notes_on_the_results": {"notes": ["The highest energy at which Rb 4p holds most of the states is −9.54 eV, and the next band begins 6.70 eV above that.", "The rest of the states lies in shells that aren't named, such as most elements' outer s, or in no orbital, as between the atoms. At the conduction-band bottom it is so large that the named shells are a poor description. Most metals' empty p shells aren't projected on, so their neighbours' counts and shares take in part of that weight."]}, "run_times": {"this_property": ["Our DFT code, r²SCAN single point with density of states (16 atoms, 245 k-points, 2,560-point k-mesh for the density of states, spin-polarised): 2.5 min on 16 vCPUs (AMD EPYC)."]}}